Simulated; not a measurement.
{"formula": "SrCa3Te4", "space_group": "Cmmm", "property": "point defect", "of": {"defect": "interstitial Te"}, "method": {"name": "HSE06 supercell at one k-point, with the atoms held where r²SCAN+rVV10 left them after a search in PBEsol, and corrected for its size", "program": "VASP 6.6.1, with our DFT code for the band gap and the permittivities, and pydefect 0.10.1 for the correction"}, "notes": ["Charges from +2 to −2 were calculated, in a supercell of 48 atoms whose images lie 12.0 Å apart. There, at one mean-value k-point, away from Γ, VASP relaxed 16 defect structures with PBEsol, and then, with r²SCAN+rVV10, the best at each charge that the defect held. A relaxation stops, often at its first step in the second functional, once it is predicted to gain under 4 meV more in the first or 8 meV in the second, and that gain is counted. One that runs out of steps may have up to 50 meV left. The size correction (after Kumagai and Oba) uses a static permittivity of 11.2.", "Each charge's spin was chosen at a k-point that splits degenerate levels, and in PBEsol unless another came close there, so a higher one may be the true one. Only its likeliest places were calculated, so a lower one may have been missed. Only the nearest neighbours are listed, so longer bonds may be left out.", "The remaining notes are on the crystal's structure and ground state.", "The gap in r²SCAN+rVV10 is typically 20 to 30% too narrow, by our tests.", "With spin–orbit coupling a gap in r²SCAN+rVV10 is usually too narrow, so it needn't be nearer the real one than the gap without."], "values": {"host_band_gap_eV": 2.31, "stable_charges": [1, 0], "transition_levels": [{"charges": "+1/0", "above_valence_band_eV": 0.15, "below_conduction_band_eV": 2.16}]}, "structure": {"cell": {"a": 9.095, "b": 12.858, "c": 4.545}, "sites": [["Sr", "2a", 0, 0, 0], ["Ca", "2b", 0.5, 0, 0], ["Ca", "4f", 0.25, 0.25, 0.5], ["Te", "4h", 0.2586, 0, 0.5], ["Te", "4i", 0, 0.2543, 0]], "relaxed_in": "r²SCAN+rVV10", "starting_structure": "a calculated one from the Alexandria database"}, "ground_state": {"method": "r²SCAN+rVV10", "program": "our DFT code", "energy_above_hull_meV_per_atom": 9, "magnetic_order": "none"}, "notes_on_the_results": {"notes": ["VASP then ran HSE06 on five of the defect's structures and on the perfect cell, with the atoms held. Those are the states that were stable in r²SCAN or might become so, and the hybrid hasn't tested any other charge. The valence-band top is the perfect cell's highest level, moved by r²SCAN's step from its k-point to the true top, and the gap of 2.3 eV is HSE06's by our DFT code. These values leave out spin–orbit coupling, which narrows the ground state's gap by 0.27 eV.", "As the Fermi level rises through the gap, the defect's charge goes from +1 to 0. (+1/0) lies 0.15 eV above the valence-band top and 2.16 eV below the conduction-band bottom. No negative state was found to be stable in the gap (though the crossing (0/−1) lies only 0.28 eV inside the conduction band).", "Counting from the valence-band top, the study from r²SCAN+rVV10's energies, in the same gap, has (+1/0) at 0.23 eV.", "At a charge of 0, it has 2 Te at 2.71 to 3.22 Å and 2 Ca at 2.89 Å, and one Te atom has moved 1.2 Å away from it. At a charge of +1, with one unpaired electron and 53% of the atoms' spin on two Te, it has 2 Te at 2.75 to 3.01 Å and 2 Ca at 2.91 Å, and one Te atom has moved 0.9 Å away from it."], "on_the_method": {"known_error": "This sort of defect wasn't checked systematically, but donors' levels deeper than 0.1 eV were 0.3 eV from measured ones on average, and anion vacancies' 0.5 eV."}}, "run_times": {"this_property": ["Our DFT code, r²SCAN single point, 2 runs (8 atoms): 9 s (32 k-points) and 18 s (128 k-points) on 4 vCPUs (AMD EPYC).", "Our DFT code, r²SCAN single point with band energies, 2 runs (8 atoms, 32 k-points): 10 s (bands at 15 k-points) and 16 s (bands at 63 k-points) on 4 vCPUs (AMD EPYC).", "Our DFT code, HSE06 single point with band energies (8 atoms, 45 k-points, bands at 1 k-point): 47 s on 16 vCPUs (Intel Xeon).", "Our DFT code, r²SCAN single point with band energies (8 atoms, 105 k-points, bands at 4 k-points): 10 s on 4 vCPUs (Intel Xeon).", "Our DFT code, r²SCAN DFPT Γ-point phonons, permittivity and Born charges with their ground state (8 atoms, 54 k-points, further k-points of its own for the field's response): 1.9 min on 16 vCPUs (Intel Xeon).", "pydefect, finite-size charge corrections, 19 runs: 1 to 3 s each on 4 vCPUs, summing to 38 s.", "Its runs, timed or not, include those on the perfect crystal, and the semilocal search for the defect's structures."]}}